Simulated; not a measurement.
{"formula": "ThSn3", "space_group": "Pm-3m", "property": "plasma frequency and Fermi velocity", "method": {"name": "r²SCAN", "program": "The DFT code and BoltzTraP2 26.3.1", "known_error": "In our tests on 28 metals, its plasma frequencies missed the measured ones by 13% in the median and were mostly too high, most of all in the magnets Fe and FeSn, at 1.7 and 2.6 times the measured."}, "notes": ["BoltzTraP2 interpolated the bands from 3080 irreducible k-points. The sums over the Fermi surface are at 300 K, without spin–orbit coupling. The plasma frequency is Drude's, unscreened. All electrons are taken to have one mean free path λ, which isn't calculated. Correlations that make electrons heavier are left out.", "The remaining notes are on the crystal's structure and ground state.", "r²SCAN puts grey tin, the reference for Sn, about 0.1 eV per atom too far below white tin, the metal (against the real difference in Mehl et al., arXiv:2010.07168). So a metal's formation energy can be about 0.1 eV too high for each Sn atom, as our fit to measured intermetallics also finds, with a wide scatter. That changes its energy above the hull only where elemental Sn is a competing phase."], "values": {"plasma_frequency_eV": 7.13, "rms_fermi_velocity_1e5_m_per_s": 8.56, "resistivity_times_mean_free_path_1e-16_ohm_m2": 8.84}, "structure": {"cell": {"a": 4.744}, "sites": [["Th", "1a", 0, 0, 0], ["Sn", "3c", 0, 0.5, 0.5]], "relaxed_in": "r²SCAN", "starting_structure": "a measured one from the Crystallography Open Database"}, "ground_state": {"method": "r²SCAN", "program": "dft", "energy_above_hull_meV_per_atom": 18, "magnetic_order": "none"}, "notes_on_the_results": {"notes": ["On their own k-mesh, these sums have 0.71 states per eV and atom at the Fermi level."]}, "run_times": {"this_property": ["r²SCAN single point with band energies, 9 runs (4 atoms, 500 k-points): from 8 s (bands at 40 k-points) to 26 s (bands at 489 k-points) on 4 vCPUs (AMD EPYC), summing to 2.6 min.", "r²SCAN single point with band energies, 2 runs (4 atoms, 500 k-points): 14 s (bands at 1,120 k-points) and 31 s (bands at 3,080 k-points) on 16 vCPUs (AMD EPYC).", "BoltzTraP2, band interpolation and Boltzmann transport, 6 runs (4 atoms, 4 bands): from 13 s (40 irreducible k-points) to 2.9 min (3,080 irreducible k-points) on 4 vCPUs (AMD EPYC), summing to 4.3 min.", "Together these used 39 vCPU-minutes."]}}